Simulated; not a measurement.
{"formula": "CdSnO3", "space_group": "R-3", "property": "lattice thermal conductivity", "of": {"temperature_K": 300}, "method": {"name": "the phonons' Boltzmann equation with three-phonon, four-phonon and isotope scattering, and wave-like tunnelling between branches, on forces from r²SCAN", "program": "The DFT code, phono3py 4.13 and FourPhonon 1.3, with our own scripts for the force constants", "known_error": "In our test of r²SCAN near 300 K on 44 crystals that are bonded in three dimensions, it lay typically 13% above single crystals' measured values and 50% above polycrystals', and one in ten was off by a factor of 2."}, "notes": ["The crystal is taken as perfectly ordered, and any mixing of its elements on one kind of site, as in a solid solution, would usually lower the conductivity, and greatly if their masses differ widely.", "The conductivity is a mean over directions, for the perfect lattice as it is at 0 K, whether or not that survives to this temperature.", "The force constants were fitted to the forces in 142 randomly displaced supercells, with Born charges found by perturbation theory with r²SCAN.", "The strongest bonds set the cubic forces' share, which says little of a loosely held atom.", "The carriers' medians are weighted by the heat that each mode carries, and that of the free path needn't be the product of the other two. These medians follow whichever modes still carry the heat, so more scattering can raise them.", "Branches are counted from the lowest at each wavevector.", "The phonons' mesh has 1,089 wavevectors, and a listed mode's share of the heat is that of all its equivalent wavevectors together. The modes nearest Γ also stand for the longer waves that the mesh misses, so their shares, and those of the lowest frequencies, depend on the mesh.", "Tunnelling between branches is in the conductivity, and is left out of the shares of the heat and of the medians.", "Wavevectors q are in the reciprocal axes of the conventional cell.", "The values leave out spin–orbit coupling.", "The remaining notes are on the crystal's structure and ground state.", "The gap of an oxide of Zn, Cd, In or tetravalent Sn in r²SCAN is often half the real one."], "values": {"conductivity_W_per_m_K": 8.4, "conductivity_by_axis_W_per_m_K": {"a": 9.4, "b": 9.4, "c": 6.4}, "isotopically_pure_conductivity_W_per_m_K": 8.5, "conductivity_in_100_nm_grains_W_per_m_K": 4.6, "conductivity_by_axis_within_one_100_nm_grain_W_per_m_K": {"a": 5.1, "b": 5.1, "c": 3.6}, "frequency_below_which_heat_is_carried_in_100_nm_grains_cm-1": {"50%": 72, "90%": 181}, "percent_of_heat_by_the_lowest_three_branches_in_100_nm_grains": 68, "lattice_thermal_diffusivity_mm2_per_s": 3.3, "isochoric_heat_capacity_MJ_per_m3_K": 2.52, "heat_carriers": {"median_free_path_nm": 78, "median_speed_km_per_s": 2.8, "median_lifetime_ps": 22, "percent_of_heat_capacity_that_carries_half_the_heat": 0.58}, "frequency_below_which_heat_is_carried_cm-1": {"50%": 52, "90%": 128}, "percent_of_heat_by_frequency_cm-1": {"0 to 20": 7, "20 to 40": 32, "40 to 60": 18, "60 to 80": 20, "80 to 100": 7, "100 to 120": 5, "120 to 140": 3, "140 to 160": 1, "160 to 180": 2, "180 to 200": 1, "over 200": 4}, "percent_of_heat_by_branch": {"1": 18, "2": 33, "3": 31, "4": 3, "5": 3, "6": 2, "7 to 30": 10}, "modes_that_carry_the_most_heat": [{"branch": 3, "at": "q = (1/11, 0, 0)", "equivalent_wavevectors": 6, "frequency_cm-1": 39, "speed_km_per_s": 6.1, "lifetime_ps": 89, "percent_of_heat": 11.5}, {"branch": 2, "at": "q = (1/11, 0, 0)", "equivalent_wavevectors": 6, "frequency_cm-1": 19, "speed_km_per_s": 3.0, "lifetime_ps": 150, "percent_of_heat": 4.8}, {"branch": 2, "at": "q = (1/11, 0, 1/3)", "equivalent_wavevectors": 6, "frequency_cm-1": 29, "speed_km_per_s": 2.9, "lifetime_ps": 120, "percent_of_heat": 3.6}, {"branch": 3, "at": "q = (0, 0, 1/3)", "equivalent_wavevectors": 2, "frequency_cm-1": 38, "speed_km_per_s": 5.0, "lifetime_ps": 78, "percent_of_heat": 3.0}, {"branch": 3, "at": "q = (1/11, 0, 1/3)", "equivalent_wavevectors": 6, "frequency_cm-1": 52, "speed_km_per_s": 5.3, "lifetime_ps": 27, "percent_of_heat": 2.7}, {"branch": 2, "at": "q = (0, 1/11, 1/3)", "equivalent_wavevectors": 6, "frequency_cm-1": 29, "speed_km_per_s": 2.9, "lifetime_ps": 90, "percent_of_heat": 2.6}, {"branch": 3, "at": "q = (1/11, 1/11, 0)", "equivalent_wavevectors": 6, "frequency_cm-1": 67, "speed_km_per_s": 5.7, "lifetime_ps": 24, "percent_of_heat": 2.2}, {"branch": 1, "at": "q = (0, 1/11, 1/3)", "equivalent_wavevectors": 6, "frequency_cm-1": 27, "speed_km_per_s": 3.0, "lifetime_ps": 67, "percent_of_heat": 2.2}], "heat_capacity_weighted_anharmonic_linewidth_percent_of_frequency": 1.7, "cubic_forces_at_classical_thermal_displacements_percent_of_harmonic": 15, "four_phonon_percent_of_heat_carrying_phonons_scattering": 8, "tunnelling_percent_of_conductivity": 3}, "structure": {"cell": {"a": 5.476, "c": 15.021}, "sites": [["Cd", "6c", 0, 0, 0.1343], ["Sn", "6c", 0, 0, 0.3458], ["O", "18f", 0.0202, 0.3847, 0.9235]], "relaxed_in": "r²SCAN", "starting_structure": "a calculated one from the Materials Project"}, "ground_state": {"method": "r²SCAN", "program": "dft", "energy_above_hull_meV_per_atom": 1, "magnetic_order": "none"}, "notes_on_the_results": {"notes": ["The conductivity would be 9% higher without four-phonon scattering, and 1% lower in the relaxation-time approximation.", "Our own correction for the longest sound waves, which phono3py's mesh samples poorly, gives 14% of the conductivity.", "The grains' walls are taken to scatter every phonon. The conductivity in grains includes 0.24 W/(m K) of tunnelling, which was calculated again with the walls' scattering added to the modes' widths. The values by axis within one grain include tunnelling.", "By the fitted force constants, the lowest optical mode at Γ is 108 cm⁻¹, moving the atoms mostly along c, with 89% of its kinetic energy on Cd and 10% on Sn; and the lowest mode of the waves that double the cell, at q = (0, 0, 3/2), is 62 cm⁻¹, moving the atoms mostly perpendicular to c, with 61% of its kinetic energy on Sn, 21% on Cd and 18% on O. A mode can be low because its atoms are heavy, so these shares needn't show which atom is held most loosely.", "A separate calculation of its harmonic spectrum, by frozen waves, found no imaginary mode at its own wavevectors."]}, "run_times": {"this_property": ["Drawing of randomly displaced supercells: 2 s on 4 vCPUs (AMD EPYC).", "r²SCAN single point, 88 runs: from 13 s (30 atoms, 12 k-points) to 31 s (50 atoms, 2×2×2 k-mesh) on 4 vCPUs (AMD EPYC), summing to 32 min.", "r²SCAN single point, 58 runs: from 7 s (50 atoms, 9 k-points) to 22 s (50 atoms, 3×3×3 k-mesh) on 16 vCPUs (AMD EPYC), summing to 10 min.", "r²SCAN DFPT permittivity and Born charges with their ground state (10 atoms, 5×5×5 k-mesh, further k-points of its own for the field's response): 23 s on 16 vCPUs (AMD EPYC).", "phono3py and FourPhonon, phonon Boltzmann transport with three-phonon scattering and randomly sampled four-phonon processes, after a fit of force constants to given forces (10 atoms, 1,089 three-phonon q-points): 4.3 min on 16 vCPUs (AMD EPYC).", "Together these used 6.1 vCPU-hours."]}}